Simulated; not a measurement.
{"formula": "Nb3V3Ir2", "space_group": "R32", "property": "Mössbauer parameters", "of": {"nucleus": "193Ir"}, "method": {"name": "r²SCAN", "program": "dft", "known_error": "These runs use's own PAW data, which differ from the ground state's."}, "notes": ["Spin–orbit coupling is left out, which can move the gradients at and beside Ir. In our tests it moved some heavy elements' by next to nothing, and Bi's in Bi₂Se₃ by over half."], "values": {"sites": {"Ir": {"isomer_shift_mm_per_s": 2.0, "quadrupole_splitting_mm_per_s": -0.03, "Vzz_1e21_V_per_m2": -0.22, "asymmetry": 0, "Vzz_axis": "along c"}}}, "structure": {"cell": {"a": 7.019, "c": 8.614}, "sites": [["Nb", "9d", 0.7472, 0, 0], ["V", "9e", 0.2463, 0, 0.5], ["Ir", "6c", 0, 0, 0.2539]], "relaxed_in": "r²SCAN", "starting_structure": "a calculated one from the Materials Project"}, "ground_state": {"method": "r²SCAN", "program": "dft", "energy_above_hull_meV_per_atom": 48, "magnetic_order": "none"}, "notes_on_the_results": {"notes": ["The parameters are for atoms at rest. Velocities are for the γ ray of 73 keV. The splitting has the sign of eQVzz, for the ground level's tabulated quadrupole moment Q of +751 mb (Stone, IAEA, INDC(NDS)-0833, 2021).", "By Löwdin's projections in the DFT code, Ir's d orbitals hold 7.83 electrons, and dxy + dx²−y² − (dxz + dyz)/2 − dz² is 0.00, with z along the axis of Vzz. These counts move charge from anions to cations, so they compare only between sites with like neighbours, and to about 0.03 electron. A positive imbalance makes Vzz more positive, but uneven p orbitals, which aren't counted, often outweigh it.", "The isomer shift is against Ir metal, from the density at the nucleus by a straight line that is fitted to the measured shifts of 7 sites. So few sites make the known error itself unsure, and five of them are complex ions, which we calculated in salts of our own choice."]}, "run_times": {"this_property": ["r²SCAN single point with electric field gradients (8 atoms, 3,456 k-points): 4.3 min on 4 vCPUs (Intel Xeon).", "r²SCAN single point with electric field gradients on a coarser k-mesh as a check (8 atoms, 1,458 k-points): 54 s on 4 vCPUs (Intel Xeon).", "r²SCAN single point (8 atoms, 686 k-points): 35 s on 4 vCPUs (AMD EPYC).", "Together these used 23 vCPU-minutes."]}}